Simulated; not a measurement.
{"material": "amorphous SiO₂/largely crystalline HfO₂ with an oxide layer of 50% Ce and 50% Cs, at 3.6×10¹⁴ cations/cm²", "family": "thinner and thicker dipole layers between amorphous silica and largely crystalline hafnia", "design": {"dopant": "Ce", "codopant": "Cs", "share": 50, "cations": 4}, "added_cations_1e14_per_cm2": {"Ce": 1.81, "Cs": 1.81}, "method": "Learned potentials made this structure. NEP89 quenched the two films, and PET-MAD relaxed them, and then, with every mass set to 25 u, melted the middle of the stack at 5000 K, held it at 3200 K for 4.5 ps, cooled it to 1400 K in 9 ps and then to 100 K, and relaxed it. r²SCAN at 500 eV (PAW, Γ point, dipole correction) then relaxed it for up to 12 steps, towards 0.12 eV/Å. Atoms tagged 0 stayed where the potentials put them, and those tagged 2 moved as one body. The undoped stacks' and crystalline oxides' values were calculated beforehand in the DFT code, with the same PAW files. A threshold shift is the vacuum step of a blank, which is the same stack with a layer of HfO₂, less this stack's. The blank's layer has as many cations as this one. What HSE06 adds to the blank is taken from a blank with eight. No cell was tested for whether bonds still join the silica to the hafnia.", "check_against_measurements": "At this dose the method failed its check. With La, Al and Y, mean shifts from the blank were 0.165 V off, where predicting no shift gives 0.166, though the three came out in the measured order. From the stack with no layer, which wasn't the check's zero, they were 0.05 V off. The measured values were interpolated or scaled from other doses, and the other elements and quantities are unchecked at this one. No measured shift was compared for Ce. No measured shift was compared for Cs.", "limits": "There is no silicon channel, gate metal or fixed charge, and the layer was put at the interface by hand. The potentials have no explicit long-range electrostatics. PET-MAD's energies favour large dipoles more than r²SCAN's do, so it probably exaggerates differences between layers. The slab's free faces can set its gap. The melt's height is fixed by an assumed volume for each oxide, which the added thickness mostly repeats.", "note": "This is one small glass. Its step scatters from glass to glass by 0.6 to 1.2 V, depending on the layer, so only the mean of many is a prediction. A state's shares are as the DFT code divides it among the atoms, and another division would give other shares.", "zero_of_the_shifts": "The blank only adds HfO₂ to HfO₂, which should shift nothing, yet its vacuum step lies 0.21 ± 0.05 V from that of the stack with no layer, for an unknown cause. So the zero of these shifts is unsure by about that much, and those from the blank were mostly more negative than the measured ones.", "threshold_shift_of_all_cells_V": {"mean": -0.886, "standard_error": 0.075, "cells": 119, "mean_from_the_stack_with_no_layer": -0.658}, "r2SCAN": {"vacuum_step_hafnia_less_silica_eV": -0.282, "slab_gap_eV": 1.317, "highest_filled_state_shares": {"O": 0.94, "Si": 0.01, "Hf": 0.04, "Cs": 0.0, "Ce": 0.0}, "lowest_empty_state_shares": {"O": 0.03, "Si": 0.0, "Hf": 0.0, "Cs": 0.0, "Ce": 0.97}, "threshold_shift_V": -1.583, "largest_force_left_eV_per_angstrom": 0.105, "dopants": {"Ce": {"effective_coordination_number": 4.72, "oxygen_bond_angstrom": 2.21, "share_of_its_oxygens_on_Si": 0.36, "share_of_its_oxygens_on_Hf": 0.73}, "Cs": {"effective_coordination_number": 4.69, "oxygen_bond_angstrom": 3.107, "share_of_its_oxygens_on_Si": 0.5, "share_of_its_oxygens_on_Hf": 0.6}}, "Si_O_Si_bridges": 44, "oxygens_on_one_Si": 8, "O_O_bonds": 0}, "structure_from_the_learned_potentials": {"cell_angstrom": [10.5, 10.5, 28.0], "elements": "O Si O O Si Si O O O O O Si O Si O Si O O Si O O O O Si Si O Si O Si O Si O O O Si Si O O Si O O O Si O Si O Si Si Si O O O Si Si O O O Si O O O O O O O Si O O O O O O O O O Hf Hf O O O O O O O O Hf O O O O O O O Hf O O O O O O Hf Hf O O O O Hf O Hf Hf O O O Hf Hf O O O O Hf O O O Hf O Hf O O O Hf Hf Hf O Hf O Hf O Hf Hf Hf Hf O O Hf Cs Cs Ce O O O O Ce O", "tags": "100000110010011000101101101111001010101110010001001100001110001000001010212211122222122112221212211112211111122111121221112122222222221111221111111111111", "positions_angstrom": [[8.306, 9.417, 9.538], [5.124, 1.172, 6.143], [5.323, 3.706, 8.481], [8.865, 1.651, 5.846], [7.66, 2.62, 6.365], [10.136, 1.412, 6.816], [6.303, 1.427, 15.315], [1.348, 7.998, 12.266], [8.237, 4.099, 6.113], [4.528, 6.225, 8.487], [10.223, 9.76, 11.47], [8.641, 9.618, 7.973], [7.549, 8.554, 5.122], [2.116, 2.043, 16.111], [1.66, 2.629, 14.601], [0.167, 6.698, 8.507], [8.772, 8.165, 7.271], [3.753, 8.69, 8.948], [2.923, 10.028, 9.32], [9.89, 0.076, 7.695], [0.416, 3.904, 10.28], [3.737, 0.496, 10.326], [0.75, 8.021, 7.711], [7.959, 9.3, 13.145], [0.674, 8.536, 10.915], [2.434, 0.303, 8.007], [7.095, 8.803, 10.452], [7.725, 8.289, 11.847], [1.981, 3.306, 10.512], [3.176, 4.187, 9.842], [5.025, 7.752, 8.532], [9.002, 6.321, 5.303], [5.984, 1.898, 10.252], [10.246, 2.674, 7.845], [9.595, 0.724, 11.666], [6.013, 2.256, 8.678], [8.234, 0.341, 12.492], [3.163, 4.462, 7.084], [0.007, 2.51, 9.464], [2.244, 2.902, 12.083], [6.007, 9.902, 10.842], [3.552, 1.296, 5.763], [1.809, 5.321, 6.782], [10.399, 1.63, 19.106], [9.44, 5.14, 6.331], [1.423, 5.681, 8.335], [2.34, 0.419, 6.397], [1.49, 1.86, 13.175], [8.935, 7.883, 5.663], [7.305, 10.165, 7.249], [1.641, 9.398, 10.0], [10.429, 1.746, 12.642], [4.047, 4.688, 8.476], [1.264, 8.144, 6.162], [5.156, 1.198, 7.781], [0.493, 4.634, 6.061], [6.266, 7.722, 9.584], [5.149, 0.732, 11.088], [9.414, 1.596, 10.278], [9.471, 5.82, 7.809], [0.996, 1.225, 5.992], [10.416, 8.448, 5.258], [3.018, 6.436, 16.987], [2.024, 6.709, 5.915], [6.22, 2.295, 5.653], [6.49, 9.203, 6.201], [7.465, 2.416, 7.969], [5.609, 8.139, 7.056], [10.478, 7.317, 10.018], [2.268, 9.375, 5.875], [1.533, 1.931, 9.721], [5.518, 10.246, 5.466], [4.428, 5.084, 22.828], [3.448, 1.134, 15.858], [6.913, 10.332, 21.061], [8.388, 3.333, 22.448], [9.495, 7.075, 18.789], [7.794, 5.299, 15.628], [2.774, 8.77, 15.075], [1.663, 3.33, 21.062], [4.43, 8.582, 22.825], [6.91, 3.334, 21.065], [9.635, 3.341, 20.86], [4.431, 1.582, 22.825], [7.952, 2.992, 17.655], [5.798, 5.084, 21.355], [4.388, 10.335, 20.868], [5.431, 8.552, 19.262], [0.308, 9.274, 16.099], [1.663, 6.829, 21.064], [1.988, 1.578, 22.875], [9.683, 1.585, 22.814], [8.48, 7.678, 16.98], [0.549, 5.08, 21.347], [3.077, 8.733, 18.277], [7.242, 8.584, 22.876], [1.988, 5.077, 22.877], [3.089, 1.492, 18.832], [2.662, 3.356, 16.974], [3.08, 4.967, 19.038], [1.046, 9.026, 14.013], [0.552, 8.579, 21.345], [4.384, 6.835, 20.87], [5.58, 5.079, 19.181], [8.084, 8.381, 19.33], [1.914, 0.313, 13.363], [6.638, 1.538, 17.254], [5.894, 6.86, 17.347], [6.947, 8.706, 17.819], [0.553, 1.579, 21.344], [7.243, 1.582, 22.875], [5.504, 10.176, 17.207], [8.182, 0.072, 17.504], [10.205, 0.019, 17.864], [4.121, 3.22, 18.713], [1.988, 8.581, 22.876], [5.471, 3.384, 17.179], [6.912, 6.832, 21.066], [1.665, 10.33, 21.059], [1.602, 5.025, 17.643], [8.386, 5.33, 18.626], [0.07, 3.902, 17.035], [9.681, 5.085, 22.821], [9.595, 3.483, 18.678], [9.683, 8.581, 22.816], [8.389, 6.831, 22.449], [4.383, 3.338, 20.87], [9.636, 6.834, 20.86], [7.241, 5.082, 22.878], [3.134, 3.329, 22.454], [8.389, 10.331, 22.446], [5.8, 1.582, 21.354], [9.639, 10.333, 20.86], [3.135, 10.329, 22.451], [0.316, 8.798, 18.852], [6.865, 4.938, 17.389], [5.643, 1.546, 19.133], [4.336, 6.722, 18.674], [3.135, 6.829, 22.454], [5.801, 8.583, 21.353], [4.166, 10.366, 18.797], [0.366, 5.125, 19.285], [0.932, 1.162, 16.732], [1.859, 8.153, 16.795], [7.502, 3.172, 13.356], [3.186, 5.589, 13.854], [4.841, 0.055, 14.662], [9.304, 8.747, 13.9], [0.392, 6.682, 17.222], [0.825, 7.016, 14.689], [6.649, 9.319, 14.083], [9.388, 6.773, 15.324], [4.975, 1.059, 12.639]]}, "structure_after_r2SCAN": {"cell_angstrom": [10.5, 10.5, 28.0], "elements": "O Si O O Si Si O O O O O Si O Si O Si O O Si O O O O Si Si O Si O Si O Si O O O Si Si O O Si O O O Si O Si O Si Si Si O O O Si Si O O O Si O O O O O O O Si O O O O O O O O O Hf Hf O O O O O O O O Hf O O O O O O O Hf O O O O O O Hf Hf O O O O Hf O Hf Hf O O O Hf Hf O O O O Hf O O O Hf O Hf O O O Hf Hf Hf O Hf O Hf O Hf Hf Hf Hf O O Hf Cs Cs Ce O O O O Ce O", "tags": "100000110010011000101101101111001010101110010001001100001110001000001010212211122222122112221212211112211111122111121221112122222222221111221111111111111", "positions_angstrom": [[8.306, 9.424, 9.54], [5.124, 1.172, 6.143], [5.323, 3.706, 8.481], [8.865, 1.651, 5.846], [7.66, 2.62, 6.365], [10.136, 1.412, 6.816], [6.346, 1.659, 14.99], [1.485, 8.012, 12.149], [8.237, 4.099, 6.113], [4.528, 6.225, 8.487], [10.301, 9.777, 11.509], [8.641, 9.618, 7.973], [7.549, 8.554, 5.122], [2.243, 2.22, 15.952], [1.814, 2.748, 14.441], [0.167, 6.698, 8.507], [8.772, 8.165, 7.271], [3.753, 8.69, 8.948], [2.915, 10.023, 9.308], [9.89, 0.076, 7.695], [0.395, 3.929, 10.23], [3.729, 0.493, 10.302], [0.75, 8.021, 7.711], [8.03, 9.267, 13.169], [0.701, 8.544, 10.876], [2.434, 0.303, 8.007], [7.094, 8.816, 10.458], [7.699, 8.283, 11.851], [1.971, 3.36, 10.453], [3.174, 4.237, 9.812], [5.025, 7.752, 8.532], [9.002, 6.321, 5.303], [5.998, 1.891, 10.235], [10.246, 2.674, 7.845], [9.634, 0.736, 11.687], [6.013, 2.256, 8.678], [8.287, 0.312, 12.502], [3.163, 4.462, 7.084], [0.008, 2.508, 9.458], [2.286, 2.977, 11.986], [5.994, 9.904, 10.838], [3.552, 1.296, 5.763], [1.809, 5.321, 6.782], [10.558, 1.942, 18.788], [9.44, 5.14, 6.331], [1.423, 5.681, 8.335], [2.34, 0.419, 6.397], [1.566, 1.937, 13.066], [8.935, 7.883, 5.663], [7.305, 10.165, 7.249], [1.583, 9.425, 9.901], [10.473, 1.791, 12.614], [4.047, 4.688, 8.476], [1.264, 8.144, 6.162], [5.156, 1.198, 7.781], [0.493, 4.634, 6.061], [6.264, 7.726, 9.59], [5.139, 0.739, 11.053], [9.433, 1.581, 10.274], [9.471, 5.82, 7.809], [0.996, 1.225, 5.992], [10.416, 8.448, 5.258], [3.204, 6.756, 16.678], [2.024, 6.709, 5.915], [6.22, 2.295, 5.653], [6.49, 9.203, 6.201], [7.465, 2.416, 7.969], [5.609, 8.139, 7.056], [10.451, 7.331, 10.005], [2.268, 9.375, 5.875], [1.55, 1.973, 9.669], [5.518, 10.246, 5.466], [4.675, 5.376, 22.451], [3.53, 1.221, 15.846], [7.159, 10.625, 20.684], [8.634, 3.625, 22.07], [9.665, 7.348, 18.44], [7.877, 5.414, 15.244], [2.946, 9.004, 14.86], [1.909, 3.622, 20.685], [4.677, 8.874, 22.448], [7.156, 3.626, 20.688], [9.881, 3.634, 20.483], [4.677, 1.875, 22.448], [8.14, 3.266, 17.297], [6.044, 5.376, 20.978], [4.634, 10.627, 20.491], [5.724, 8.837, 18.867], [0.507, 9.586, 15.844], [1.909, 7.122, 20.687], [2.235, 1.87, 22.498], [9.929, 1.877, 22.437], [8.668, 7.782, 16.57], [0.796, 5.372, 20.97], [3.325, 8.982, 18.042], [7.489, 8.876, 22.499], [2.234, 5.37, 22.5], [3.29, 1.772, 18.595], [2.8, 3.573, 16.729], [3.32, 5.266, 18.688], [1.118, 9.153, 13.872], [0.799, 8.871, 20.967], [4.63, 7.127, 20.492], [5.816, 5.365, 18.829], [8.362, 8.765, 18.857], [2.029, 0.408, 13.182], [6.836, 1.803, 16.89], [6.068, 7.105, 16.955], [7.176, 8.944, 17.341], [0.799, 1.871, 20.967], [7.49, 1.874, 22.498], [5.707, 10.416, 16.835], [8.351, 0.352, 17.094], [10.31, 0.268, 17.666], [4.31, 3.491, 18.395], [2.235, 8.873, 22.498], [5.636, 3.657, 16.834], [7.158, 7.125, 20.688], [1.912, 10.623, 20.682], [1.843, 5.316, 17.294], [8.6, 5.59, 18.272], [0.175, 4.38, 16.557], [9.928, 5.377, 22.444], [9.81, 3.778, 18.272], [9.929, 8.874, 22.439], [8.635, 7.123, 22.071], [4.629, 3.63, 20.493], [9.882, 7.126, 20.482], [7.487, 5.375, 22.501], [3.38, 3.621, 22.077], [8.635, 10.624, 22.068], [6.046, 1.874, 20.976], [9.885, 10.626, 20.482], [3.381, 10.621, 22.074], [0.598, 9.049, 18.53], [7.016, 5.173, 17.089], [5.857, 1.811, 18.745], [4.556, 7.039, 18.322], [3.381, 7.121, 22.077], [6.047, 8.876, 20.976], [4.386, 10.66, 18.447], [0.622, 5.321, 18.915], [0.984, 1.452, 16.546], [1.998, 8.457, 16.633], [7.326, 3.312, 12.951], [3.702, 6.228, 13.65], [4.898, 0.151, 14.565], [9.396, 8.652, 13.81], [0.609, 6.976, 17.006], [1.083, 7.172, 14.574], [6.75, 9.32, 14.146], [9.666, 6.548, 15.128], [4.979, 1.149, 12.57]]}, "run_times": ["melt and quench of 2 cells with the learned potential PET-MAD, 64 runs (153 atoms): 3,071 to 5,132 s each on 4 vCPUs (AMD EPYC, Intel Xeon).", "r²SCAN relaxation, 125 runs (153 atoms): 310 to 4,930 s each on 16 vCPUs (AMD EPYC, Intel Xeon).", "HSE06 single point, 4 runs (153 atoms): 398 to 984 s each on 16 vCPUs (AMD EPYC, Intel Xeon).", "r²SCAN relaxation, with no result as it passed its time limit: 21,604 s on 16 vCPUs (AMD EPYC)."]}